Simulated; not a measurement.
{"formula": "Sr4Mg3Al5", "space_group": "P6_3/mmc", "property": "plasma frequency and Fermi velocity", "method": {"name": "r²SCAN", "program": "The DFT code and BoltzTraP2 26.3.1", "known_error": "In our tests on 28 metals, its plasma frequencies missed the measured ones by 13% in the median and were mostly too high, most of all in the magnets Fe and FeSn, at 1.7 and 2.6 times the measured."}, "notes": ["BoltzTraP2 interpolated the bands from 3410 irreducible k-points. The sums over the Fermi surface are at 300 K, without spin–orbit coupling. The plasma frequency is Drude's, unscreened. All electrons are taken to have one mean free path λ, which isn't calculated. Correlations that make electrons heavier are left out."], "values": {"plasma_frequency_eV": 2.87, "rms_fermi_velocity_1e5_m_per_s": 4.38, "resistivity_times_mean_free_path_1e-16_ohm_m2": 27.9, "lowest_plasma_frequency_eV": 2.16, "highest_plasma_frequency_eV": 3.16, "resistivity_times_mean_free_path_along_best_axis_1e-16_ohm_m2": 23.5, "resistivity_times_mean_free_path_along_worst_axis_1e-16_ohm_m2": 44.8}, "structure": {"cell": {"a": 6.054, "c": 19.863}, "sites": [["Sr", "4e", 0, 0, 0.1021], ["Sr", "4f", "1/3", "2/3", 0.1615], ["Mg", "6g", 0.5, 0, 0], ["Al", "4f", "1/3", "2/3", 0.6419], ["Al", "6h", 0.8356, 0.6712, 0.25]], "relaxed_in": "r²SCAN", "starting_structure": "a calculated one from the Materials Project"}, "ground_state": {"method": "r²SCAN", "program": "dft", "energy_above_hull_meV_per_atom": 14, "magnetic_order": "none"}, "notes_on_the_results": {"notes": ["The plasma frequency is 3.16 eV in the ab plane and 2.16 along c, with a root mean square of 2.87. On their own k-mesh, these sums have 0.43 states per eV and atom at the Fermi level.", "The resistivity times λ is 23.5 × 10⁻¹⁶ Ω m² in the ab plane and 44.8 along c, with a harmonic mean of 27.9."]}, "run_times": {"this_property": ["r²SCAN single point with band energies, 15 runs (24 atoms, 98 k-points): from 10 s (bands at 20 k-points) to 1.7 min (bands at 1,137 k-points) on 16 vCPUs (AMD EPYC), summing to 12 min.", "BoltzTraP2, band interpolation and Boltzmann transport, 6 runs (24 atoms, 11 bands): from 2 s (20 irreducible k-points) to 14 s (1,232 irreducible k-points) on 4 vCPUs (AMD EPYC), summing to 29 s.", "BoltzTraP2, band interpolation and Boltzmann transport (24 atoms, 11 bands, 3,410 irreducible k-points): 73 s on 32 vCPUs (Intel Xeon).", "Together these used 4.0 vCPU-hours."]}}